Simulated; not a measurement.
{"formula": "Ba3Bi2RuO9", "space_group": "P-1", "property": "phonon spectrum", "method": {"name": "harmonic phonons by finite displacements in r²SCAN", "program": "The DFT code for the forces and phonopy 4.13 for the interpolation, with our own scripts for the force constants and sums", "known_error": "In our tests of r²SCAN on magnetic insulators, mostly with a U, the highest optical frequency at Γ, without any longitudinal shift, was typically 1% from the measured one and at worst 35% (17 crystals), and the entropy, which lacks the spins' part, up to 22% too low (4)."}, "notes": ["The force constants are from frozen waves at 8 distinct wavevectors, on a superlattice that is at least 12 Å across.", "The LO–TO splitting is from Born charges and ε∞ found by perturbation theory with PBEsol+U, on the crystal as relaxed in PBEsol+U, with a U of 3.5 eV on Ru, so the longitudinal modes and the highest frequency are less sure than the rest.", "The sums over the modes are given whether or not the crystal survives to each temperature, and leave out anharmonicity, thermal expansion and the spins' part.", "An instability between the calculated wavevectors could be missed, as could a weak one to a uniform strain.", "The Debye temperature is that of a Debye spectrum with the same mean frequency, and can lie far from the usual one, which rests on the sound waves.", "The dispersion's lines are in the reciprocal axes of the conventional cell, and run from Γ up to the wave that doubles the primitive cell. A point with * is interpolated, which is least sure for the lowest branches, and can make a real mode imaginary. At ζ = 0 the longitudinal modes have their shift for that direction.", "Wavevectors q are in the reciprocal axes of the conventional cell.", "The vibrations are calculated without spin–orbit coupling, which can shift them with such heavy atoms.", "The remaining notes are on the crystal's structure and ground state.", "With spin–orbit coupling a gap in r²SCAN is usually too narrow, so it needn't be nearer the real one than the gap without.", "The magnetic orders were compared without spin–orbit coupling, which is strong on Ru, and can change which is lowest.", "r²SCAN can choose the wrong magnetic order, or give one to a crystal that really has none."], "caution": "The crystal's structure or ground state is in some doubt; see the notes after the results.", "structure": {"cell": {"a": 6.026, "b": 8.602, "c": 10.51, "alpha": 65.68, "beta": 72.88, "gamma": 89.48}, "sites": [["Ba", "2i", 0.1787, 0.4173, 0.6565], ["Ba", "2i", 0.1741, 0.9297, 0.6578], ["Ba", "2i", 0.5003, 0.7616, 0.0049], ["Bi", "1a", 0, 0, 0], ["Bi", "1c", 0, 0.5, 0], ["Bi", "2i", 0.3282, 0.3303, 0.33], ["Ru", "2i", 0.3315, 0.8344, 0.3331], ["O", "2i", 0.0079, 0.7533, 0.4647], ["O", "2i", -0.0298, 0.7296, 0.0241], ["O", "2i", 0.088, 0.3913, 0.1974], ["O", "2i", 0.212, 0.9284, 0.1623], ["O", "2i", 0.3534, 0.6139, 0.3196], ["O", "2i", 0.3469, 0.0761, 0.8065], ["O", "2i", 0.3076, 0.0579, 0.3511], ["O", "2i", 0.3571, 0.5844, 0.8732], ["O", "2i", 0.4543, 0.7465, 0.4989]], "relaxed_in": "r²SCAN", "starting_structure": "a calculated one from the Materials Project"}, "values": {"has_imaginary_modes": false, "highest_frequency_cm-1": 663, "optical_frequencies_at_gamma_cm-1": [40, 45, 46, 54, 57, 64, 64, 67, 69, 72, 73, 77, 82, 86, 87, 90, 94, 96, 101, 102, 106, 106, 107, 111, 114, 116, 120, 121, 127, 129, 132, 132, 136, 138, 142, 147, 150, 154, 158, 164, 176, 187, 188, 199, 220, 225, 232, 236, 236, 239, 254, 254, 264, 272, 279, 281, 303, 308, 310, 317, 317, 322, 323, 328, 338, 340, 346, 362, 367, 373, 374, 378, 386, 386, 433, 446, 473, 487, 496, 501, 513, 523, 571, 603, 630, 647, 658], "frequencies_at_zone_boundary_cm-1": {"q = (0, 0, 1/2)": [34, 38, 42, 43, 55, 56, 58, 66, 68, 68, 74, 75, 75, 77, 78, 84, 86, 87, 90, 90, 92, 95, 96, 98, 100, 102, 105, 109, 109, 113, 116, 120, 126, 129, 132, 135, 139, 139, 149, 166, 166, 168, 174, 183, 190, 202, 211, 217, 224, 227, 231, 237, 240, 251, 253, 266, 278, 280, 292, 303, 306, 313, 320, 320, 321, 333, 336, 344, 346, 348, 354, 357, 365, 373, 382, 393, 401, 429, 483, 486, 496, 499, 516, 520, 565, 599, 609, 625, 653, 655], "q = (1/2, 0, 1/2)": [38, 44, 46, 48, 52, 58, 64, 66, 66, 69, 70, 77, 78, 80, 84, 84, 85, 86, 88, 94, 95, 97, 102, 102, 107, 107, 114, 115, 116, 120, 120, 121, 131, 132, 134, 139, 139, 155, 156, 158, 162, 163, 169, 176, 194, 199, 217, 224, 229, 231, 239, 242, 251, 252, 263, 269, 272, 282, 292, 292, 307, 308, 314, 324, 324, 326, 341, 343, 354, 361, 365, 366, 369, 371, 378, 391, 408, 432, 445, 478, 493, 496, 516, 519, 566, 604, 607, 630, 650, 655], "q = (1/2, 1/2, 1/2)": [38, 51, 53, 55, 58, 62, 66, 68, 68, 70, 73, 73, 76, 76, 80, 86, 87, 88, 94, 95, 100, 101, 106, 111, 112, 116, 121, 122, 129, 129, 134, 136, 141, 143, 145, 147, 150, 150, 156, 158, 159, 163, 170, 171, 183, 186, 216, 225, 235, 239, 241, 241, 245, 262, 263, 268, 270, 288, 290, 303, 310, 311, 315, 318, 323, 324, 352, 359, 359, 362, 366, 375, 377, 382, 409, 415, 420, 431, 455, 456, 492, 497, 521, 541, 560, 603, 629, 629, 644, 649], "q = (0, 1/2, 0)": [42, 44, 46, 48, 49, 54, 65, 67, 69, 73, 73, 78, 80, 83, 86, 89, 90, 92, 92, 94, 96, 103, 104, 105, 109, 110, 112, 120, 121, 123, 128, 129, 133, 133, 142, 143, 144, 147, 149, 153, 161, 169, 172, 175, 180, 189, 208, 217, 223, 229, 233, 239, 245, 250, 255, 275, 278, 288, 292, 310, 310, 313, 317, 320, 324, 325, 344, 350, 354, 358, 358, 363, 372, 380, 410, 413, 418, 424, 469, 486, 492, 513, 521, 523, 559, 602, 624, 626, 647, 652], "q = (0, 1/2, 1/2)": [42, 44, 45, 48, 51, 64, 68, 68, 70, 72, 74, 76, 79, 82, 83, 84, 88, 91, 93, 94, 97, 97, 104, 104, 107, 112, 112, 117, 117, 123, 125, 131, 134, 137, 140, 142, 144, 147, 151, 156, 160, 170, 174, 179, 183, 186, 206, 214, 218, 228, 233, 239, 246, 252, 256, 267, 278, 292, 292, 307, 310, 315, 320, 320, 323, 327, 351, 352, 358, 358, 362, 363, 369, 370, 409, 418, 419, 422, 464, 486, 491, 513, 521, 523, 558, 605, 621, 626, 647, 651], "q = (1/2, 1/2, 0)": [44, 50, 51, 55, 58, 58, 62, 66, 66, 69, 71, 74, 74, 78, 83, 84, 85, 88, 96, 96, 102, 103, 112, 114, 116, 118, 121, 125, 132, 132, 134, 136, 136, 138, 141, 145, 148, 149, 152, 154, 160, 164, 165, 178, 188, 196, 215, 224, 228, 235, 239, 241, 253, 254, 264, 271, 277, 287, 288, 300, 308, 314, 319, 320, 323, 323, 347, 351, 355, 359, 371, 377, 381, 384, 408, 414, 420, 429, 456, 459, 492, 497, 521, 540, 559, 604, 629, 629, 643, 650], "q = (1/2, 0, 0)": [47, 50, 52, 54, 57, 59, 63, 65, 68, 69, 69, 73, 73, 79, 80, 83, 86, 87, 88, 90, 90, 97, 98, 105, 107, 109, 112, 113, 116, 119, 122, 124, 130, 133, 137, 138, 141, 142, 154, 158, 167, 170, 178, 179, 187, 198, 213, 224, 229, 232, 239, 241, 248, 253, 259, 270, 270, 283, 290, 294, 308, 310, 312, 318, 326, 330, 342, 342, 359, 365, 367, 367, 370, 371, 375, 387, 394, 438, 445, 472, 495, 495, 517, 521, 567, 605, 610, 625, 650, 656]}, "dispersion_cm-1": {"(ζ, 0, 0)": {"ζ = 0": [0, 0, 0, 40, 45, 46, 54, 57, 64, 64, 67, 69, 72, 73, 77, 82, 86, 87, 90, 96, 96, 101, 102, 106, 106, 108, 114, 116, 119, 120, 125, 129, 132, 132, 135, 138, 142, 145, 150, 154, 158, 164, 176, 187, 188, 194, 200, 220, 225, 234, 236, 236, 247, 254, 256, 268, 278, 279, 281, 303, 309, 310, 317, 319, 322, 328, 329, 338, 340, 348, 366, 369, 374, 378, 382, 386, 420, 446, 472, 487, 496, 501, 513, 522, 564, 571, 604, 630, 647, 658], "ζ = 1/4*": [32, 38, 46, 50, 57, 58, 59, 63, 64, 67, 69, 71, 74, 77, 78, 81, 86, 88, 88, 93, 93, 97, 97, 99, 106, 108, 110, 113, 116, 120, 123, 129, 131, 133, 139, 140, 144, 147, 153, 156, 164, 170, 177, 183, 189, 195, 208, 227, 228, 231, 234, 239, 248, 252, 254, 268, 277, 281, 283, 302, 306, 310, 317, 318, 326, 330, 338, 339, 343, 351, 367, 374, 376, 378, 391, 394, 407, 424, 442, 478, 494, 495, 510, 519, 566, 600, 608, 620, 654, 661], "ζ = 1/2": [47, 50, 52, 54, 57, 59, 63, 65, 68, 69, 69, 73, 73, 79, 80, 83, 86, 87, 88, 90, 90, 97, 98, 105, 107, 109, 112, 113, 116, 119, 122, 124, 130, 133, 137, 138, 141, 142, 154, 158, 167, 170, 178, 179, 187, 198, 213, 224, 229, 232, 239, 241, 248, 253, 259, 270, 270, 283, 290, 294, 308, 310, 312, 318, 326, 330, 342, 342, 359, 365, 367, 367, 370, 371, 375, 387, 394, 438, 445, 472, 495, 495, 517, 521, 567, 605, 610, 625, 650, 656]}, "(0, ζ, 0)": {"ζ = 0": [0, 0, 0, 40, 45, 47, 54, 60, 64, 64, 67, 69, 72, 74, 77, 82, 86, 87, 93, 96, 99, 101, 103, 106, 106, 110, 112, 114, 120, 120, 124, 128, 129, 132, 134, 137, 142, 147, 150, 153, 158, 164, 175, 186, 187, 195, 208, 220, 225, 233, 236, 236, 240, 254, 255, 271, 275, 279, 281, 308, 310, 316, 317, 317, 322, 326, 328, 338, 340, 362, 365, 373, 374, 374, 378, 386, 433, 446, 454, 479, 487, 501, 513, 523, 566, 571, 604, 630, 647, 658], "ζ = 1/4*": [23, 27, 45, 47, 50, 54, 60, 64, 66, 68, 69, 73, 76, 77, 79, 83, 84, 91, 94, 97, 98, 100, 106, 107, 109, 111, 113, 115, 120, 123, 127, 129, 130, 135, 137, 139, 142, 147, 150, 157, 160, 166, 171, 180, 186, 195, 207, 216, 223, 230, 234, 240, 243, 252, 255, 273, 279, 283, 286, 309, 310, 316, 317, 319, 323, 327, 334, 341, 356, 361, 366, 369, 373, 384, 388, 398, 408, 428, 477, 484, 487, 505, 513, 523, 562, 587, 613, 628, 647, 658], "ζ = 1/2": [42, 44, 46, 48, 49, 54, 65, 67, 69, 73, 73, 78, 80, 83, 86, 89, 90, 92, 92, 94, 96, 103, 104, 105, 109, 110, 112, 120, 121, 123, 128, 129, 133, 133, 142, 143, 144, 147, 149, 153, 161, 169, 172, 175, 180, 189, 208, 217, 223, 229, 233, 239, 245, 250, 255, 275, 278, 288, 292, 310, 310, 313, 317, 320, 324, 325, 344, 350, 354, 358, 358, 363, 372, 380, 410, 413, 418, 424, 469, 486, 492, 513, 521, 523, 559, 602, 624, 626, 647, 652]}, "(0, 0, ζ)": {"ζ = 0": [0, 0, 0, 40, 45, 47, 54, 57, 64, 66, 67, 69, 72, 73, 78, 82, 86, 87, 90, 94, 96, 101, 102, 106, 106, 108, 112, 114, 116, 120, 125, 129, 132, 132, 133, 137, 142, 147, 150, 154, 158, 164, 175, 187, 188, 196, 207, 221, 225, 233, 236, 236, 239, 254, 258, 264, 279, 281, 287, 304, 309, 310, 317, 318, 322, 328, 329, 338, 340, 346, 362, 371, 373, 374, 378, 386, 432, 446, 464, 487, 496, 501, 513, 522, 562, 571, 607, 630, 648, 658], "ζ = 1/4*": [21, 25, 36, 46, 49, 55, 56, 61, 65, 66, 68, 69, 72, 76, 77, 82, 83, 86, 90, 94, 96, 97, 99, 101, 106, 107, 110, 111, 116, 117, 119, 124, 128, 129, 136, 136, 139, 143, 149, 161, 162, 168, 173, 185, 188, 201, 208, 219, 224, 231, 233, 236, 239, 252, 256, 265, 279, 280, 290, 304, 307, 313, 317, 320, 321, 331, 334, 339, 340, 346, 355, 363, 367, 373, 381, 409, 417, 421, 478, 486, 495, 500, 515, 521, 565, 582, 610, 628, 649, 657], "ζ = 1/2": [34, 38, 42, 43, 55, 56, 58, 66, 68, 68, 74, 75, 75, 77, 78, 84, 86, 87, 90, 90, 92, 95, 96, 98, 100, 102, 105, 109, 109, 113, 116, 120, 126, 129, 132, 135, 139, 139, 149, 166, 166, 168, 174, 183, 190, 202, 211, 217, 224, 227, 231, 237, 240, 251, 253, 266, 278, 280, 292, 303, 306, 313, 320, 320, 321, 333, 336, 344, 346, 348, 354, 357, 365, 373, 382, 393, 401, 429, 483, 486, 496, 499, 516, 520, 565, 599, 609, 625, 653, 655]}}, "density_of_states": {"bin_width_cm-1": 40, "percent_of_modes": [1, 14, 16, 13, 7, 6, 6, 7, 6, 7, 3, 2, 4, 1, 1, 3, 2]}, "mean_frequency_cm-1": 240, "mean_frequency_by_element_cm-1": {"Ba": 91, "Bi": 122, "Ru": 247, "O": 315}, "debye_temperature_of_the_mean_frequency_K": 461, "widest_gap_cm-1": 16, "branch_groups": [{"branches": 84, "range_cm-1": [0, 541], "kinetic_energy_percent": {"O": 57, "Ba": 21, "Bi": 14}}, {"branches": 4, "range_cm-1": [557, 633], "kinetic_energy_percent": {"O": 95}}, {"branches": 2, "range_cm-1": [643, 663], "kinetic_energy_percent": {"O": 99}}], "zero_point_energy_meV_per_atom": 44.7, "vibrational_free_energy_meV_per_atom": {"50 K": 44, "100 K": 40, "200 K": 24, "298 K": -2, "600 K": -122, "1000 K": -339}, "vibrational_entropy_J_per_K_mol_atoms": {"50 K": 3.7, "100 K": 10.2, "200 K": 21.3, "298 K": 29.4, "600 K": 45.6, "1000 K": 58.0}, "isochoric_heat_capacity_J_per_K_mol_atoms": {"50 K": 6.6, "100 K": 12.7, "200 K": 19.0, "298 K": 21.7, "600 K": 24.0, "1000 K": 24.6}, "isochoric_specific_heat_at_298_K_J_per_g_K": 0.302, "mean_on_site_force_constant_N_per_m": {"Ba": 81, "Bi": 255, "Ru": 455, "O": 117}, "rms_displacement_along_one_axis_at_298_K_Å": {"Ba": 0.1, "Bi": 0.075, "Ru": 0.062, "O": 0.125}, "rms_displacement_along_one_axis_at_0_K_Å": {"Ba": 0.04, "Bi": 0.03, "Ru": 0.031, "O": 0.069}, "rms_displacement_by_axis_at_298_K_Å": {"Ba": {"a": 0.099, "b": 0.1, "c": 0.099}, "Bi": {"a": 0.074, "b": 0.075, "c": 0.075}, "Ru": {"a": 0.06, "b": 0.062, "c": 0.062}, "O": {"a": 0.124, "b": 0.128, "c": 0.121}}}, "ground_state": {"method": "r²SCAN", "program": "dft", "energy_above_hull_meV_per_atom": 2, "magnetic_order": "antiferromagnetic"}, "notes_on_the_results": {"notes": ["The optical frequencies at Γ are without the shift of the longitudinal modes, which takes none above the highest.", "The zone's boundary is listed only where a wave doubles the cell. The softest mode there has 43% of its kinetic energy on Bi, 37% on Ba and 19% on O. O moves furthest.", "The forces are those of its calculated antiferromagnetic order at 0 K.", "The remaining notes are on the crystal's structure and ground state.", "Without a U, the gap in r²SCAN of a compound with moments on an open d shell can be several times too narrow."]}, "run_times": {"this_property": ["r²SCAN single point, 423 runs (spin-polarised): from 52 s (30 atoms, 128 k-points) to 18 min (60 atoms, 4×4×4 k-mesh) on 16 vCPUs, summing to 43 h.", "PBEsol+U single point, 3 runs (30 atoms, spin-polarised): from 37 s to 97 s (both of those: 96 k-points) on 16 vCPUs, summing to 3.2 min.", "PBEsol+U relaxation (30 atoms, 45 k-points, spin-polarised, 7 steps): 41 s on 16 vCPUs (AMD EPYC).", "PBEsol+U single point with band energies, 3 runs (30 atoms, 96 k-points, spin-polarised): from 46 s (bands at 30 k-points) to 5.0 min (bands at 185 k-points) on 16 vCPUs, summing to 6.8 min.", "PBEsol+U DFPT permittivity and Born charges with their ground state (30 atoms, 96 k-points, further k-points of its own for the field's response, spin-polarised): 26 min on 16 vCPUs (Intel Xeon).", "phonopy, phonon spectrum and thermal properties from given force constants (30 atoms): 17 s on 4 vCPUs (AMD EPYC).", "phonopy, phonon density of states from given force constants (30 atoms): 7 s on 4 vCPUs (AMD EPYC).", "phonopy, phonon dispersion from given force constants (30 atoms): 3 s on 4 vCPUs (AMD EPYC).", "Together these used 691 vCPU-hours."]}}